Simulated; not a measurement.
{"film": "amorphous InGaZnO₄", "defect": "one H in an oxygen vacancy", "method": "Plane-wave PAW DFT in VASP 6.6.1, with the potentials In_d, Ga_d_GW, Zn, O and H, at 450 eV, in a periodic amorphous cell of about 72 metal atoms, made self-consistent at the one k-point (¼, ¼, ¼). Each run begins with a rough one in PBEsol, which in a charged cell gives a BRMIX warning, as it starts from neutral atoms. Every run is a single point at a structure that r²SCAN relaxed in our DFT code, in a cell that a learned potential had quenched. A defect's structure is a minimum from a search about one site. It needn't be the lowest there, nor its charge the stable one. The cell has one defect for about 100 O, and a uniform background cancels any charge. Its O are matched to the perfect film's by the least movement, which also names any vacant site, and a distance from the defect is from the nearest of that site and its H. r²SCAN and LAK are meta-GGAs, and HSE06 is a screened hybrid. A quadrupole coupling, as NMR sees it, is C_Q = eQV_zz/h, where V_zz is the largest principal value in size of the electric field gradient at the nucleus, with the atoms at rest and no spin. η is that tensor's asymmetry, from 0 to 1, and near 1 the sign of C_Q means little. Q is 2.85783 for ²H, −25.58 for ¹⁷O, 772 for ¹¹⁵In, 107 for ⁷¹Ga and 122 for ⁶⁷Zn, in mb (Pyykkö, Mol. Phys. 116, 1328, 2018), the last good to 8%. The cores are frozen, so their polarisation is left out. The atoms described are any H, any hydroxyl's O, the nearest metal to any H on metal and, where electrons are trapped, the nearby metal or pair of metals whose spheres gain most s electrons in r²SCAN. Beside an H, those must also match the metals that hold the electrons in our DFT code. If that leaves no O or no metal, the most changed one is added, which is that within 4 Å whose 1s level the defect moves most, up or down. In, Ga and Zn count as bonded to O within 2.65, 2.35 and 2.5 Å, and to H within 2.45, 2.2 and 2.25, and H to O within 1.3.", "film's_making": "The film is modelled by 8 cubic, periodic and stoichiometric cells of 168 atoms, with no surface and no hydrogen of their own. A learned potential cooled each from a melt, at 10 K/ps from 1,900 to 700 K, at no pressure. r²SCAN relaxed the cells to zero pressure, though a cube keeps a shear stress of about 1 GPa, and aged them: it put a vacancy (neutral, and +2) or a proton at each O, or a hydride beside each metal atom, relaxed, undid that and relaxed again, and kept any form that was over 0.04 eV lower with no O–O or metal–metal bond. A wider search can still find lower ones. A sputtered or ALD film isn't made so, and its structure may differ.", "known_errors": "Against PySCF's r²SCAN with all electrons in 11 small molecules, the gradients at In, Ga and Zn were on average 10 to 12% too small with the usual potentials, and 2 to 4% with semicore ones, which free the next s and p shells. With either they were about 4% too small at O, and 3% too large at H. In four cells of amorphous InGaZnO₄, semicore potentials raised In's by 10%, Ga's by 9% and Zn's by 4%. No value here is corrected for that. In five defects' cells with the usual potentials, a cutoff of 600 eV or four k-points moved an element's in r²SCAN by under 1% on average. No larger cell was tried, and no second code has repeated a film.", "lab_check": "Against seven measured couplings of Zn, Ga and O in crystalline oxides and hydroxides, r²SCAN's median miss was 20%, which misses our bar of 15%, LAK's 20% and HSE06's 18%. r²SCAN's were 20 to 26% too small at three Ga, 43% at the one Zn, and up to 17% too large at three O. With semicore potentials, which we tried afterwards, its median miss was 18%. We found none at In or H, or in a film.", "series": "Quadrupole couplings: single H atoms in oxygen vacancies in amorphous InGaZnO₄", "cell": {"name": "cell 6, site 132", "atoms_with_no_defect": "In24 Ga24 Zn24 O96", "side_Å": 12.75, "film's_density_g/cm³": 5.84}, "charge": "+1", "hydrogen_is": "H on metal", "metals_about_the_vacant_site_in_the_perfect_film": "GaZn3", "atoms_within_4_Å_of_the_defect_or_described_below,_by_their_numbers_in_this_cell,_xyz_in_Å": "the vacant site: 0.24 0.02 0.09; H 167: 0.00 0.00 0.00; Zn 71: -1.39 -0.90 -0.07; Zn 63: 0.20 0.61 -1.59; Zn 55: 1.89 -1.78 1.02; O 132: 0.13 -0.90 -2.77; O 112: -1.00 1.08 2.62; Ga 45: -1.05 2.47 1.36; O 75: -2.44 1.76 0.37; O 98: 0.91 -1.51 2.64; O 86: 1.92 1.37 2.23; O 117: -1.31 1.77 -2.14; O 134: -1.24 -2.68 -0.98; O 81: 1.45 2.08 -2.03; O 93: 1.69 -2.79 -0.68; O 125: -3.00 -0.49 -1.19; O 150: 0.24 3.28 0.38; O 72: -2.51 -1.58 1.41; In 19: -1.17 -1.11 2.94; O 137: 3.53 -0.62 0.81; Ga 41: -2.92 1.35 -1.34; Ga 34: 3.39 1.24 1.17; Zn 70: 3.13 0.95 -2.13; In 22: -1.91 -1.75 -2.88; In 20: 1.86 -1.98 -2.82; O 76: 3.60 1.97 -0.53; Zn 54: 2.00 -0.10 3.60; Ga 39: 0.17 -3.96 -0.47", "nuclei": [{"nucleus": "²H of atom 167", "is": "an H on metal", "neighbours_(and_how_many_O_each_metal_has)": "Zn at 1.65 Å (3 O), Zn at 1.71 Å (3 O); nearest O at 2.92 and 3.00 Å", "C_Q_MHz": {"r²SCAN": 0.043, "LAK": 0.044, "HSE06": 0.044}, "η": {"r²SCAN": 0.9, "LAK": 0.9, "HSE06": 0.9}}, {"nucleus": "¹⁷O of atom 86", "is": "the most changed O within 4 Å", "neighbours_(and_how_many_O_each_metal_has)": "Ga at 1.82 Å (4 O), Zn at 1.91 Å (4 O), Zn at 2.01 Å (4 O)", "from_the_defect_Å": 3.04, "in_the_perfect_film": "Ga at 1.87 Å (4 O), Zn at 1.96 Å (4 O), Zn at 2.14 Å (4 O), Ga at 2.24 Å (5 O)", "moved_from_there_Å": 0.16, "in_the_perfect_film_in_r²SCAN": {"C_Q_MHz": -2.93, "η": 0.28}, "C_Q_MHz": {"r²SCAN": 4.75, "LAK": 4.5, "HSE06": 4.83}, "η": {"r²SCAN": 0.78, "LAK": 0.8, "HSE06": 0.81}}, {"nucleus": "⁶⁷Zn of atom 71", "is": "the nearest metal to an H on metal", "neighbours": "O at 1.98, 2.00 and 2.01 Å; H at 1.65 Å; nearest metal Zn at 2.66 Å", "from_the_defect_Å": 1.65, "in_the_perfect_film": "O at 1.94, 1.99, 1.99 and 1.99 Å; nearest metal Zn at 2.93 Å", "moved_from_there_Å": 0.11, "in_the_perfect_film_in_r²SCAN": {"C_Q_MHz": -13.8, "η": 0.31}, "C_Q_MHz": {"r²SCAN": -13.7, "LAK": -14.2, "HSE06": -14.9}, "η": {"r²SCAN": 0.39, "LAK": 0.38, "HSE06": 0.33}}], "other_atoms_within_4_Å": {"columns": "the atom (and its neighbours), its distance from the defect in Å, C_Q in MHz in the perfect film in r²SCAN, the same here in r²SCAN, LAK and HSE06, and η here in r²SCAN", "rows": ["Zn 63 (3 O and 1 H, was 4 O) 1.71 -18.0 14.6 14.8 15.2 0.99", "Zn 55 (4 O) 2.62 -14.6 -22.6 -23.0 -23.6 0.89", "O 132 (In2Zn) 2.92 5.69 5.85 5.49 6.02 0.34", "O 112 (InGa2) 3.00 5.72 5.87 5.60 6.07 0.75", "Ga 45 (4 O, was 5 O) 3.01 -21.9 -23.0 -23.1 -23.9 0.72", "O 75 (Ga2Zn) 3.03 4.79 4.47 4.18 4.67 0.97", "O 98 (InZn3) 3.04 -1.27 -2.02 -1.87 -2.15 0.40", "O 117 (In2GaZn) 3.07 1.40 -1.38 -1.32 -1.44 0.52", "O 134 (In2GaZn) 3.11 -3.03 -2.99 -2.86 -3.13 0.55", "O 81 (InGaZn3) 3.19 -2.76 -2.76 -2.67 -2.81 0.74", "O 93 (In2GaZn) 3.25 1.91 2.26 2.19 2.27 0.67", "O 125 (In2GaZn) 3.27 2.77 2.83 2.67 2.95 0.37", "O 150 (In2Ga, was In2Ga2) 3.28 -3.30 4.31 4.06 4.49 0.70", "O 72 (In3Zn) 3.28 -2.98 -3.20 -2.99 -3.39 0.39", "In 19 (5 O) 3.35 -109 -93 -93 -98 0.99", "O 137 (InGaZn2) 3.43 2.22 1.87 1.76 1.98 0.92", "Ga 41 (4 O) 3.49 12.6 -11.1 -11.1 -11.5 0.84", "Ga 34 (4 O) 3.55 16.5 18.9 18.8 19.5 0.82", "Zn 70 (4 O) 3.76 28.9 28.7 29.1 29.2 0.56", "In 22 (6 O) 3.87 -153 167 164 176 0.95", "In 20 (5 O) 3.89 229 259 258 275 0.28", "O 76 (Ga2Zn) 3.93 3.73 3.49 3.27 3.64 0.70", "Zn 54 (4 O) 3.93 20.3 -12.7 -12.9 -13.2 0.83", "Ga 39 (5 O) 4.00 11.1 10.8 10.9 11.2 0.98"]}, "run_times": ["r²SCAN ground state, with core levels and field gradients, in VASP, 2 runs (168 atoms): 497 to 601 s each on 16 vCPUs (Intel Xeon).", "LAK ground state, with core levels and field gradients, in VASP (168 atoms): 645 s on 16 vCPUs (Intel Xeon).", "HSE06 ground state, with core levels and field gradients, in VASP (168 atoms): 3,023 s on 16 vCPUs (AMD EPYC)."]}